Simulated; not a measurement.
{"formula": "Ga2S3", "space_group": "P2_1/c", "property": "relaxed structure and formation energy", "method": {"name": "r²SCAN", "program": "dft", "known_error": "On compounds other than oxides and halides in our tests, it missed measured formation enthalpies by 0.06 eV per atom and volumes by 1.6% on average. Its competing phases and elements may have used any of our builds. Put on one zero, their energies agreed within 0.13 meV per atom in nine of ten, but about one magnetic run in fifty ended in another state."}, "notes": ["A learned potential took the relaxation's first steps, and DFT finished it. No distortion of lower symmetry was looked for, except any that an order of spins or orbitals brings, so the crystal may be unstable against one.", "The hull is built from a list of measured and predicted phases of these elements, in the same method. Most of those were relaxed by a learned potential and then loosely by DFT, which in a few left the potential's cell as it was.", "A label such as Ga1 counts that element's sites, in the structure's order.", "The formation energy is relative to α-Ga and orthorhombic S₈.", "The gap in r²SCAN is typically 20 to 30% too narrow, by our tests."], "values": {"formation_energy_eV_per_atom": -0.754, "energy_above_hull_meV_per_atom": 58, "cohesive_energy_eV_per_atom": 3.66, "band_gap_eV": 2.8, "gap_is_direct": true, "least_direct_gap_eV": 2.8, "density_g_per_cm3": 3.33, "volume_Å3_per_atom": 23.5, "magnetic_order": "none", "dimensions_of_bonding": 3, "is_polar": false, "nearest_neighbours_Å": {"Ga–S": 2.21}, "neighbours": {"Ga1": "4 S at 2.22 to 2.38 Å [GaS₄, with angles of 95 to 117°]", "Ga2": "4 S at 2.21 to 2.38 Å [GaS₄ tetrahedron, angles 96 to 121°]", "S1": "3 Ga (1 at 2.31, 1 at 2.33 and 1 at 2.38 Å)", "S2": "2 Ga at 2.21 and 2.22 Å (107° apart)", "S3": "3 Ga (1 at 2.31, 1 at 2.33 and 1 at 2.38 Å)"}, "shortest_distances_of_other_pairs_Å": {"Ga–Ga": 3.12}, "lowest_mixture_of_other_formulas": [{"formula": "Ga7S10", "space_group": "R32", "share_of_atoms": 0.971, "formation_energy_eV_per_atom": -0.804, "structure_is_by_analogy": true}, {"formula": "S", "share_of_atoms": 0.029}], "energy_above_that_mixture_meV_per_atom": 26}, "measured": ["Measured on Ga2S3 (Cc): band gap 3.2 eV.", "Measured on Ga2S3 (monoclinic, Cc): band gap 3.05 eV (single crystal, 300 K, thermoreflectance).", "Measured on Ga2S3 (Cc): band gap 3.4 eV.", "Measured on Ga2S3 (Cc): cohesive energy 3.92 eV per atom (heats of formation).", "Measured on Ga2S3 (β): density 3.63 g/cm³ (300 K).", "Measured on Ga2S3 (hexagonal): density 3.7 g/cm³.", "Measured on Ga2S3 (Cc): density 3.6 g/cm³.", "Measured on Ga2S3 (Cc): formation enthalpy -122.8 kcal/mol, or -1.065 eV/atom (298 K).", "Measured on Ga2S3 (Cc): formation enthalpy -122.8 kcal/mol (298 K).", "Measured on Ga2S3 (Cc): formation enthalpy -516 kJ/mol (298 K, thermochemical tables).", "Measured on Ga2S3 (α, monoclinic, Cc): optical gap 3.44 eV.", "Measured on Ga2S3 (α): optical gap 3.42 eV (77 K).", "Measured on Ga2S3 (Cc): volume 21.34 Å³/atom (294 K, diffraction)."], "structure": {"cell": {"a": 6.409, "b": 7.224, "c": 11.891, "beta": 121.37}, "sites": [["Ga", "4e", 0.0171, 0.1963, 0.4475], ["Ga", "4e", 0.2999, 0.5692, 0.8607], ["S", "4e", 0.0671, 0.1053, 0.6462], ["S", "4e", 0.2559, 0.5845, 0.6636], ["S", "4e", 0.3918, 0.2274, 0.4616]], "relaxed_in": "r²SCAN", "before_relaxation": {"source": "a calculated one from the Alexandria database", "space_group": "P2_1/c", "cell": {"a": 6.479, "b": 7.432, "c": 12.061, "beta": 121.48}, "sites": [["Ga", "4e", 0.012, 0.1888, 0.4422], ["Ga", "4e", 0.3005, 0.5748, 0.8632], ["S", "4e", 0.0659, 0.1109, 0.6432], ["S", "4e", 0.2561, 0.5935, 0.6671], ["S", "4e", 0.3863, 0.221, 0.4559]]}}, "notes_on_the_results": {"notes": ["Through its 4 S, each Ga shares edges with 2 Ga, and corners with 3 Ga (Ga–S–Ga 107 to 113°).", "The crystal lies 58 meV per atom above another structure of this formula, a measured one (COD 8101056) in space group Cc. That structure has a formation energy of −0.813 eV per atom and 22.0 Å³ per atom, and is listed with 10 atoms in its primitive cell. On its own mesh of k-points, that structure's gap is 2.3 eV in r²SCAN.", "No moments survive from a start with parallel spins.", "The band gap is direct, at Γ."]}, "run_times": {"relaxation_and_ground_state": ["The learned potential PET-MAD, first guess at the structure, which DFT may not use (20 atoms): 13 s on 4 vCPUs (AMD EPYC).", "r²SCAN single point (20 atoms, 24 k-points, spin-polarised): 22 s on 4 vCPUs (AMD EPYC).", "r²SCAN single point (20 atoms, 90 k-points): 9 s on 16 vCPUs (AMD EPYC).", "r²SCAN relaxation (20 atoms, 24 k-points, 6 steps): 11 s on 16 vCPUs (AMD EPYC).", "r²SCAN single point with band energies (20 atoms, 24 k-points, bands at 73 k-points): 12 s on 16 vCPUs (AMD EPYC).", "r²SCAN single point with band energies (20 atoms, 24 k-points, bands at 5 k-points): 15 s on 4 vCPUs (AMD EPYC).", "Together these used 12 vCPU-minutes."]}}